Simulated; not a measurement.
{"material": "Ni₃Al₄ with Fe on 2 of 24 Ni sites", "family": "alloyed compounds of solder joints and wire bonds", "design": {"compound": "Ni3Al4", "pad_additive": "Fe", "pad_percent": 10, "solder_additive": "none", "solder_percent": 40}, "formula": "Ni11FeAl16", "started_from": "a structure of the plain compound from a list of calculated crystals, which a learned potential may have relaxed", "space_group_of_that_start": "Ia-3d", "method": "r²SCAN, at 0 K, with the cell and atoms relaxed and without spin–orbit coupling", "check_against_measurements": {"summary": "For plain compounds the change of volume passed its check against diffraction, where differences between two missed by 1.6 percentage points (root mean square, 106 crystals), or 2.1 for those of Fe and Co (19). So did an additive's effect on it in alloys without Fe or Co, missing by 0.8 in 10 series. The heat was compared with calorimetry on 52 crystals, and on 11 additions, whose effects it missed by 3.7 kJ for each mole of atoms, against a bar of 2.5, and the energy above rivals is unchecked.", "properties": {"change of volume": {"bar": "missed, with an error in an additive's effect of 1.01 percentage points in alloys with Fe or Co, the only ones that missed, against a bar of 1 and 1.7 for predicting no change", "least_change_taken_as_resolved": "2.2 percentage points"}, "heat of reaction": {"bar": "missed, with an error in a change of 11 kJ for each mole of atoms, against a bar of 8 and 27 for predicting no change", "least_change_taken_as_resolved": "11.1 kJ/mol of atoms"}}}, "warnings": "The compound is in the lowest of the ordered structures that were tried, which isn't always the one that is known, and it may form only when hot or under pressure. Most measured compounds of Cu, Ni, Fe and Co give out more heat than is calculated, so a positive heat needn't mean that one doesn't form. The rivals are the elements and a list of binary compounds, calculated in the same way, with no solid solutions or ternary compounds. Phonons aren't tested.", "volume_change_on_forming_from_the_solid_elements_percent": -5.04, "heat_of_formation_kJ_per_mole_of_atoms": -59.1, "energy_above_its_rivals_kJ_per_mole_of_atoms": 0.98, "rivals_lowest_mixture_by_shares_of_the_atoms": {"Fe3Al": 0.048, "Ni2Al3": 0.536, "Ni3Al4": 0.417}, "largest_move_of_an_atom_on_relaxing_angstrom": 0.04, "largest_strain_of_the_cells_shape_percent": 0.1, "passes_the_test_of_stability": true, "test_of_stability": "On relaxing, no atom moves by over 0.6 Å and the cell's shape strains by at most 12%. The crystal also lies at most 5 kJ for each mole of atoms above its rivals, or, if the compound without additives already lies above its own rivals, at most 5 kJ more than that.", "volume_cubic_angstrom_per_atom": 12.957, "density_g_per_cm3": 5.187, "structure_before_relaxing": {"cell_angstrom": [[5.653, -7.9946, 0.0], [5.653, 7.9946, 0.0], [-5.653, 0.0, 7.9946]], "symbols": ["Al", "Al", "Al", "Al", "Al", "Al", "Al", "Al", "Al", "Al", "Al", "Al", "Al", "Al", "Al", "Al", "Al", "Al", "Al", "Al", "Al", "Al", "Al", "Al", "Al", "Al", "Al", "Al", "Al", "Al", "Al", "Al", "Fe", "Ni", "Ni", "Ni", "Ni", "Ni", "Ni", "Ni", "Ni", "Ni", "Ni", "Ni", "Ni", "Ni", "Ni", "Ni", "Ni", "Ni", "Ni", "Ni", "Ni", "Fe", "Ni", "Ni"], "fractional_positions": [[0.5, 0.0, 0.0], [-0.0, 0.0, -0.0], [0.5, -0.0, 0.5], [0.5, 0.5, -0.0], [-0.0, 0.0, 0.5], [0.5, 0.5, 0.5], [-0.0, 0.5, 0.0], [-0.0, 0.5, 0.5], [0.24141, 0.75, 0.99141], [0.75, 0.74141, 0.99141], [0.25, 0.75859, 0.50859], [0.25859, 0.50859, 0.75], [0.24141, 0.99141, 0.25], [0.49141, 0.25, 0.74141], [0.00859, 0.75859, 0.25], [0.75, 0.50859, 0.75859], [0.49141, 0.74141, 0.75], [0.25, 0.99141, 0.74141], [0.25859, 0.25, 0.50859], [0.00859, 0.75, 0.75859], [0.75859, 0.25, 0.00859], [0.25, 0.25859, 0.00859], [0.75, 0.24141, 0.49141], [0.74141, 0.49141, 0.25], [0.75859, 0.00859, 0.75], [0.50859, 0.75, 0.25859], [0.99141, 0.24141, 0.75], [0.25, 0.49141, 0.24141], [0.50859, 0.25859, 0.25], [0.75, 0.00859, 0.25859], [0.74141, 0.75, 0.49141], [0.99141, 0.25, 0.24141], [0.75628, 0.75, 0.24372], [0.01257, 0.25628, 0.50628], [0.25, 0.50628, 0.99372], [0.00628, 0.99372, 0.75], [0.49372, 0.24372, 0.98743], [0.74372, 0.98743, 0.99372], [0.00628, 0.51257, 0.25628], [0.75628, 0.50628, 0.51257], [0.48743, 0.99372, 0.24372], [0.25, 0.24372, 0.25628], [0.74372, 0.25628, 0.75], [0.49372, 0.75, 0.50628], [0.24372, 0.25, 0.75628], [0.98743, 0.74372, 0.49372], [0.75, 0.49372, 0.00628], [0.99372, 0.00628, 0.25], [0.50628, 0.75628, 0.01257], [0.25628, 0.01257, 0.00628], [0.99372, 0.48743, 0.74372], [0.24372, 0.49372, 0.48743], [0.51257, 0.00628, 0.75628], [0.75, 0.75628, 0.74372], [0.25628, 0.74372, 0.25], [0.50628, 0.25, 0.49372]]}, "structure_after_relaxing": {"cell_angstrom": [[5.6547, -8.0127, -0.0006], [5.6547, 8.0127, -0.0006], [-5.6555, -0.0, 8.0079]], "symbols": ["Al", "Al", "Al", "Al", "Al", "Al", "Al", "Al", "Al", "Al", "Al", "Al", "Al", "Al", "Al", "Al", "Al", "Al", "Al", "Al", "Al", "Al", "Al", "Al", "Al", "Al", "Al", "Al", "Al", "Al", "Al", "Al", "Fe", "Ni", "Ni", "Ni", "Ni", "Ni", "Ni", "Ni", "Ni", "Ni", "Ni", "Ni", "Ni", "Ni", "Ni", "Ni", "Ni", "Ni", "Ni", "Ni", "Ni", "Fe", "Ni", "Ni"], "fractional_positions": [[0.5006, -0.00064, 0.00011], [-0.00223, -0.00465, -0.0023], [0.50028, 0.00032, 0.50028], [0.5022, 0.50191, 0.0043], [-0.00465, -0.00223, 0.4977], [0.50191, 0.5022, 0.5043], [0.00032, 0.50028, 0.00028], [-0.00064, 0.5006, 0.50011], [0.24192, 0.75006, 0.99033], [0.74942, 0.74168, 0.9898], [0.25033, 0.7577, 0.5095], [0.25849, 0.50928, 0.75028], [0.24214, 0.99165, 0.24983], [0.49209, 0.25079, 0.7424], [0.00738, 0.75801, 0.25065], [0.7497, 0.51149, 0.75832], [0.49524, 0.74082, 0.75001], [0.24912, 0.99078, 0.74161], [0.2577, 0.24925, 0.50794], [0.00476, 0.75004, 0.75914], [0.7577, 0.25033, 0.0095], [0.24925, 0.2577, 0.00794], [0.75006, 0.24192, 0.49033], [0.74082, 0.49524, 0.25001], [0.75801, 0.00738, 0.75065], [0.51149, 0.7497, 0.25832], [0.99165, 0.24214, 0.74983], [0.25079, 0.49209, 0.2424], [0.50928, 0.25849, 0.25028], [0.75004, 0.00476, 0.25914], [0.74168, 0.74942, 0.4898], [0.99078, 0.24912, 0.24161], [0.75638, 0.74953, 0.24263], [0.014, 0.25821, 0.50739], [0.24861, 0.50562, 0.99319], [0.00797, 0.99642, 0.75059], [0.49241, 0.24153, 0.98601], [0.74442, 0.99038, 0.99545], [0.00723, 0.51231, 0.2562], [0.7557, 0.50372, 0.51062], [0.48675, 0.99356, 0.24373], [0.25004, 0.24343, 0.25636], [0.74395, 0.25795, 0.75039], [0.49135, 0.7509, 0.50523], [0.24343, 0.25004, 0.75636], [0.99038, 0.74442, 0.49545], [0.75091, 0.49135, 0.00523], [0.99642, 0.00797, 0.25059], [0.50372, 0.7557, 0.01062], [0.25821, 0.014, 0.00739], [0.99356, 0.48675, 0.74373], [0.24153, 0.49241, 0.48601], [0.51231, 0.00723, 0.7562], [0.74953, 0.75638, 0.74263], [0.25795, 0.74395, 0.25039], [0.50562, 0.24861, 0.49319]]}, "additives_sites": "One ordered arrangement, the lowest that the learned potential PET-MAD found on relaxing candidates. It also gave the starting volume.", "moments_from_a_parallel_start_bohr_magnetons": [-0.0, -0.01, 0.0, -0.01, -0.01, -0.01, 0.0, -0.0, -0.0, -0.02, -0.0, -0.0, 0.0, 0.0, -0.01, -0.01, -0.01, -0.0, 0.0, -0.01, -0.0, 0.0, -0.0, -0.01, -0.01, -0.01, 0.0, 0.0, -0.0, -0.01, -0.02, -0.0, 0.99, -0.02, -0.01, -0.02, -0.01, -0.01, -0.01, -0.03, -0.02, 0.04, 0.04, -0.02, 0.04, -0.01, -0.02, -0.02, -0.03, -0.02, -0.02, -0.01, -0.01, 0.99, 0.04, -0.01], "unused_percentage": "Where the design's additive is \"none\", nothing is added, and the percentage beside it has no effect.", "run_times": ["search of arrangements with the learned potential PET-MAD (56 atoms): 55 s on 16 vCPUs (AMD EPYC).", "r²SCAN relaxation of the cell (56 atoms): 5,129 s on 16 vCPUs (AMD EPYC).", "r²SCAN relaxation of the cell (56 atoms): 2,922 s on 60 vCPUs (AMD EPYC)."]}